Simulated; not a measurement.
{"formula": "CaCrF6", "space_group": "R-3", "property": "infrared spectrum", "method": {"name": "PBEsol+U (U = 2.8 eV on Cr), from the harmonic vibrations at Γ and the Born charges", "program": "dft", "known_error": "In our tests of r²SCAN on 200 measured infrared and Raman lines of 41 crystals, half of the frequencies were within 1.6% and nine in ten within 7%, soft ones worst, but no intensity was compared with a measurement; none of those tests was in PBEsol+U."}, "notes": ["By symmetry, the optical modes are 3Ag + 3Eg, seen in Raman spectra alone; and 4Au + 4Eu, seen in infrared spectra alone.", "The lines are at their harmonic, transverse frequencies. Stability away from Γ wasn't calculated. Only some are described one by one, mostly the strongest. Intensities are areas, averaged over directions and for a mole of the formula as it's written. A relative one has the largest as 100, and is null where symmetry forbids the line. Brackets give the direction of the field that is absorbed. Only the main shares of the kinetic energy are given. A line with no motion named may still stretch bonds.", "The remaining notes are on the crystal's structure and ground state.", "In our tests on five chlorides and bromides, the gap in r²SCAN with a U was up to 1.5 eV too narrow. We have tested no fluoride, whose gap may be several eV too narrow.", "r²SCAN+U can choose the wrong magnetic order, or give one to a crystal that really has none."], "caution": "The crystal's structure or ground state is in some doubt; see the notes after the results.", "structure": {"cell": {"a": 5.271, "c": 14.246}, "sites": [["Ca", "3a", 0, 0, 0], ["Cr", "3b", 0, 0, 0.5], ["F", "18f", -0.0187, 0.2721, 0.4255]], "relaxed_in": "r²SCAN+U (U = 1 eV on Cr)", "starting_structure": "a measured one from the Crystallography Open Database"}, "values": {"infrared_active_lines": 8, "strongest_line_cm-1": 569, "its_intensity_km_per_mol": 1570, "total_intensity_km_per_mol": 3314, "highest_polar_longitudinal_frequency_cm-1": 693, "lines": [{"frequency_cm-1": 73, "symmetry": "Eg", "relative_intensity": null, "raman_active": true, "kinetic_energy": "F 100%", "motion": "turns CrF₆ groups"}, {"frequency_cm-1": 155, "symmetry": "Eu (⊥ c)", "relative_intensity": 8, "raman_active": false, "kinetic_energy": "F 87%", "motion": "bends CrF₆ groups"}, {"frequency_cm-1": 179, "symmetry": "Au (∥ c)", "relative_intensity": 9, "raman_active": false, "kinetic_energy": "F 59%, Ca 41%"}, {"frequency_cm-1": 217, "symmetry": "Eu (⊥ c)", "relative_intensity": 22, "raman_active": false, "kinetic_energy": "Ca 52%, F 42%"}, {"frequency_cm-1": 240, "symmetry": "Au (∥ c)", "relative_intensity": 10, "raman_active": false, "kinetic_energy": "F 80%, Ca 16%", "motion": "bends CrF₆ groups"}, {"frequency_cm-1": 328, "symmetry": "Au (∥ c)", "relative_intensity": 3, "raman_active": false, "kinetic_energy": "F 50%, Cr 26%, Ca 23%", "motion": "bends CrF₆ groups"}, {"frequency_cm-1": 343, "symmetry": "Eu (⊥ c)", "relative_intensity": 8, "raman_active": false, "kinetic_energy": "F 61%, Cr 23%, Ca 16%", "motion": "bends CrF₆ groups"}, {"frequency_cm-1": 569, "symmetry": "Eu (⊥ c)", "relative_intensity": 100, "raman_active": false, "kinetic_energy": "F 54%, Cr 46%", "motion": "stretches Cr–F antisymmetrically"}, {"frequency_cm-1": 570, "symmetry": "Au (∥ c)", "relative_intensity": 52, "raman_active": false, "kinetic_energy": "F 56%, Cr 44%", "motion": "stretches Cr–F antisymmetrically"}, {"frequency_cm-1": 626, "symmetry": "Ag", "relative_intensity": null, "raman_active": true, "kinetic_energy": "F 100%", "motion": "stretches Cr–F symmetrically"}], "all_absorbing_lines_cm-1": [155, 179, 217, 240, 328, 343, 569, 570], "their_relative_intensities": [8, 9, 22, 10, 3, 8, 100, 52]}, "ground_state": {"method": "r²SCAN+U", "program": "dft", "energy_above_hull_meV_per_atom": 0, "magnetic_order": "ferromagnetic", "kind_of_order_is_decided_in_this_method": false}, "notes_on_the_results": {"notes": ["Perturbation theory here doesn't take r²SCAN+U with spin, so the crystal was relaxed again in PBEsol+U, with a U of 2.8 eV on Cr. These results are for that crystal, and the structure that is given is the one from which it began. The new cell is 6.5% larger, and its gap on the k-mesh is 1.01 eV.", "The Born charges, as means over directions and each element's atoms, are 2.81 for Ca, 4.00 for Cr and −1.14 for F.", "The remaining notes are on the crystal's structure and ground state.", "The magnetic order is undecided, since the lowest states are too close to rank with confidence.", "The gap depends on the order: in r²SCAN+U and on the same k-points, another state, with opposed spins and no net moment, has a gap that is 0.10 eV wider."]}, "run_times": {"this_property": ["PBEsol+U single point, 5 runs (8 atoms, spin-polarised): from 3 s (98 k-points) to 18 s (7×7×7 k-mesh) on 4 vCPUs (AMD EPYC), summing to 35 s.", "PBEsol+U search for the lowest filling of the orbitals, 2 runs (8 atoms, 25 k-points, spin-polarised, light settings): 3 to 11 s each on 4 vCPUs (AMD EPYC).", "PBEsol+U relaxation (8 atoms, 98 k-points, spin-polarised, 8 steps): 34 s on 4 vCPUs (AMD EPYC).", "PBEsol+U single point with band energies, 2 runs (8 atoms, 7×7×7 k-mesh, spin-polarised): 12 s (bands at 90 k-points) and 17 s (bands at 63 k-points) on 4 vCPUs (AMD EPYC).", "PBEsol+U DFPT Γ-point phonons, permittivity and Born charges with their ground state (8 atoms, 6×6×6 k-mesh, 6×6×6 k-mesh for the field's response in a reduced basis, spin-polarised): 2.8 min on 16 vCPUs (AMD EPYC).", "Together these used 52 vCPU-minutes."]}}